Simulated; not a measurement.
{"formula": "V3CrPd12", "space_group": "P4/mmm", "property": "relaxed structure and formation energy", "method": {"name": "r²SCAN", "program": "dft", "known_error": "On magnetic metals in our tests, it missed measured formation enthalpies by 0.08 eV per atom and volumes by 2% on average. Its competing phases and elements may have used any of our builds. Put on one zero, their energies agreed within 0.13 meV per atom in nine of ten, but about one magnetic run in fifty ended in another state."}, "notes": ["A learned potential took the relaxation's first steps, and DFT finished it. No distortion of lower symmetry was looked for, except any that an order of spins or orbitals brings, so the crystal may be unstable against one.", "The hull is built from a list of measured and predicted phases of these elements, in the same method. Most of those were relaxed by a learned potential and then loosely by DFT, which in a few left the potential's cell as it was.", "In our tests the cohesive energies of 22 transition metals missed by 0.4 eV per atom on average, and a compound carries its elements' errors in proportion.", "The states at the Fermi level are averaged over about 0.1 eV.", "A label such as V1 counts that element's sites, in the structure's order.", "The formation energy is relative to bcc V, antiferromagnetic bcc Cr and fcc Pd (ferromagnetic in r²SCAN, unlike the real metal; the moments lower that metal by about 10 meV per Pd atom).", "Our list of phases has no other structure of this formula, so none was compared.", "r²SCAN puts the magnetic metals Cr, Fe and Co too low in energy beside many of their compounds, so one that has been made can seem unstable, most of all where that element is among its competing phases. In our tests, the formation energies of CoSb, Co₂P, Zr₂Co, HfCo₂, FeGe, FeSi and Cr₃Si lay about 0.1 to 0.2 eV per atom above measured ones, but those of Pt's alloys with Cr or Fe (CrPt₃, FePt, FePt₃ and Fe₃Pt) lay about as far below.", "r²SCAN can give a metal moments that are too large, or that the real one lacks, and can choose the wrong order."], "values": {"formation_energy_eV_per_atom": -0.254, "energy_above_hull_meV_per_atom": 0, "cohesive_energy_eV_per_atom": 4.42, "band_gap_eV": 0.0, "states_at_fermi_level_per_eV_per_atom": 0.89, "unenhanced_sommerfeld_coefficient_mJ_per_K2_per_mol_of_atoms": 2.1, "density_g_per_cm3": 10.5, "volume_Å3_per_atom": 14.65, "magnetic_order": "antiferromagnetic", "kind_of_order_is_decided_in_this_method": true, "net_moment_μB_per_formula_unit": 0.0, "dimensions_of_bonding": 3, "is_polar": false, "nearest_neighbours_Å": {"V–Pd": 2.7, "Pd–Pd": 2.73, "Cr–Pd": 2.74}, "neighbours": {"V1 and V2": "12 Pd at 2.70 to 2.77 Å [cuboctahedron]", "Cr": "12 Pd (4 at 2.74 and 8 at 2.78 Å) [cuboctahedron]", "Pd1, Pd3 and Pd4": "4 V at 2.74 to 2.77 Å and 8 Pd at 2.73 to 2.74 Å [cuboctahedron]", "Pd2": "4 Cr at 2.74 Å and 8 Pd at 2.78 Å [cuboctahedron]", "Pd5": "2 V at 2.70 Å, 8 Pd (2 at 2.73, 4 at 2.74 and 2 at 2.78 Å) and 2 Cr at 2.78 Å [cuboctahedron]"}, "shortest_distances_of_other_pairs_Å": {"V–Cr": 3.87, "V–V": 3.88, "Cr–Cr": 3.88}, "lowest_mixture_of_other_formulas": [{"formula": "VPd3", "space_group": "I4/mmm", "share_of_atoms": 0.75, "formation_energy_eV_per_atom": -0.278, "structure_is_from": "the Materials Project"}, {"formula": "CrPd3", "space_group": "Pm-3m", "share_of_atoms": 0.25, "formation_energy_eV_per_atom": -0.161, "structure_is_from": "the Materials Project"}], "energy_above_that_mixture_meV_per_atom": -5}, "structure": {"cell": {"a": 3.878, "c": 15.593}, "sites": [["V", "1a", 0, 0, 0], ["V", "2g", 0, 0, 0.2516], ["Cr", "1b", 0, 0, 0.5], ["Pd", "1c", 0.5, 0.5, 0], ["Pd", "1d", 0.5, 0.5, 0.5], ["Pd", "2h", 0.5, 0.5, 0.2484], ["Pd", "4i", 0, 0.5, 0.1244], ["Pd", "4i", 0, 0.5, 0.3721]], "relaxed_in": "r²SCAN", "before_relaxation": {"source": "a calculated one from the Alexandria database", "space_group": "P4/mmm", "cell": {"a": 3.903, "c": 15.599}, "sites": [["V", "1a", 0, 0, 0], ["V", "2g", 0, 0, 0.2538], ["Cr", "1b", 0, 0, 0.5], ["Pd", "1c", 0.5, 0.5, 0], ["Pd", "1d", 0.5, 0.5, 0.5], ["Pd", "2h", 0.5, 0.5, 0.2478], ["Pd", "4i", 0, 0.5, 0.1241], ["Pd", "4i", 0, 0.5, 0.3713]]}}, "run_times": {"relaxation_and_ground_state": ["The learned potential PET-OMat, first guess at the structure, which DFT may not use (16 atoms): 9 s on 4 vCPUs (AMD EPYC).", "r²SCAN single point, 7 runs (16 atoms, spin-polarised): from 26 s (36 k-points) to 63 s (196 k-points, light settings) on 4 vCPUs (Intel Xeon), summing to 5.7 min.", "r²SCAN single point, 11 runs (spin-polarised): from 19 s (16 atoms, 256 k-points, light settings) to 91 s (32 atoms, 384 k-points) on 16 vCPUs (Intel Xeon), summing to 9.5 min.", "r²SCAN relaxation, 3 runs (spin-polarised, 5 steps): from 38 s (16 atoms, 196 k-points) to 3.3 min (32 atoms, 80 k-points) on 16 vCPUs (Intel Xeon), summing to 5.2 min.", "r²SCAN single point with band energies (32 atoms, 384 k-points, bands at 69 k-points, spin-polarised): 94 s on 16 vCPUs (AMD EPYC).", "Together these used 4.7 vCPU-hours."]}}